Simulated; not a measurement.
{"material": "amorphous SiO₂/largely crystalline HfO₂ with an oxide layer of 75% Sn and 25% Ga", "family": "dipole layers between amorphous silica and largely crystalline hafnia", "design": {"dopant": "Sn", "codopant": "Ga", "share": 25}, "added_cations_1e14_per_cm2": {"Ga": 1.81, "Sn": 5.44}, "method": "Learned potentials made this structure. NEP89 quenched the two films, and PET-MAD relaxed them, and then, with every mass set to 25 u, melted the middle of the stack at 5000 K, held it at 3200 K for 4.5 ps, cooled it to 1400 K in 9 ps and then to 100 K, and relaxed it. r²SCAN at 500 eV (PAW, Γ point, dipole correction) then relaxed it for up to 12 steps, towards 0.12 eV/Å. Atoms tagged 0 stayed where the potentials put them, and those tagged 2 moved as one body. The undoped stacks' and crystalline oxides' values were calculated beforehand in the DFT code, with the same PAW files. A threshold shift is the vacuum step of a blank, which is the same stack with a layer of HfO₂, less this stack's.", "check_against_measurements": "This method missed its check: for six elements, differences between mean shifts were 0.32 V off, where 0.25 was allowed and predicting no change gives 0.44. That supports a large change's direction, and not its size. The other quantities are unchecked. No measured shift was compared for Ga. No measured shift was compared for Sn.", "limits": "There is no silicon channel, gate metal or fixed charge, and the layer was put at the interface by hand. The potentials have no explicit long-range electrostatics. PET-MAD's energies favour large dipoles more than r²SCAN's do, so it probably exaggerates differences between layers. The slab's free faces can set its gap. The melt's height is fixed by an assumed volume for each oxide, which the added thickness mostly repeats.", "note": "This is one small glass. Its step scatters from glass to glass by 0.6 to 1.2 V, depending on the layer, so only the mean of many is a prediction. A state's shares are as the DFT code divides it among the atoms, and another division would give other shares.", "zero_of_the_shifts": "The blank only adds HfO₂ to HfO₂, which should shift nothing, yet its vacuum step lies 0.26 ± 0.05 V from that of the stack with no layer, for an unknown cause. So the zero of these shifts is unsure by about that much, and those from the blank were mostly more negative than the measured ones.", "threshold_shift_of_all_cells_V": {"mean": 0.114, "standard_error": 0.069, "cells": 120, "mean_from_the_stack_with_no_layer": 0.375}, "r2SCAN": {"vacuum_step_hafnia_less_silica_eV": -0.843, "slab_gap_eV": 2.265, "highest_filled_state_shares": {"O": 0.93, "Si": 0.0, "Hf": 0.06, "Sn": 0.01, "Ga": 0.0}, "lowest_empty_state_shares": {"O": 0.58, "Si": 0.03, "Hf": 0.02, "Sn": 0.37, "Ga": 0.01}, "threshold_shift_V": -0.682, "largest_force_left_eV_per_angstrom": 0.099, "dopants": {"Ga": {"effective_coordination_number": 4.28, "oxygen_bond_angstrom": 1.865, "share_of_its_oxygens_on_Si": 0.12, "share_of_its_oxygens_on_Hf": 0.62}, "Sn": {"effective_coordination_number": 4.2, "oxygen_bond_angstrom": 2.027, "share_of_its_oxygens_on_Si": 0.48, "share_of_its_oxygens_on_Hf": 0.39}}, "Si_O_Si_bridges": 41, "oxygens_on_one_Si": 14, "O_O_bonds": 1}, "structure_from_the_learned_potentials": {"cell_angstrom": [10.5, 10.5, 29.0], "elements": "O Si Si O O O Si O O O O Si O Si Si O Si Si O O O Si Si O O O O O O O O O Si O O O Si Si O O O Si O O O O Si O Si O Si O O O O Si O O Si Si O O Si Si O O Si O Si O O O Hf O O Hf O O Hf O O O Hf Hf Hf O O Hf O O Hf O O Hf O O O Hf O O O O O O Hf Hf O O O O O O O O O O O Hf Hf O O O O O O Hf Hf O O Hf O O Hf Hf Hf O O O O Hf O Hf Hf Hf O O O O Sn O O O O Sn Sn O O Ga O Ga Sn O O O Sn Sn O", "tags": "11011110011110101111101110110111100101000000001100000110011111001001000012212211222112212211122211111112211121121222122111212212221122222111122111111111111111111111111", "positions_angstrom": [[1.516, 2.379, 9.428], [1.763, 8.093, 9.344], [0.545, 3.571, 8.792], [5.528, 3.275, 14.176], [0.214, 4.128, 10.306], [1.744, 0.944, 17.816], [7.29, 2.667, 10.578], [4.433, 6.752, 5.206], [5.133, 9.379, 5.702], [8.573, 1.886, 9.928], [4.854, 5.487, 9.436], [10.29, 5.66, 13.746], [4.808, 2.628, 17.366], [8.955, 9.348, 6.842], [3.903, 9.195, 11.181], [5.259, 4.156, 5.262], [8.566, 6.644, 11.346], [10.3, 8.957, 11.315], [6.804, 4.796, 16.284], [6.008, 1.806, 10.062], [4.56, 7.734, 11.456], [8.358, 6.497, 8.096], [0.338, 8.307, 15.14], [4.891, 6.021, 13.373], [1.127, 2.023, 12.128], [4.256, 7.725, 7.643], [6.982, 6.521, 11.768], [9.48, 5.655, 12.308], [6.817, 6.023, 8.019], [3.611, 9.945, 12.621], [8.973, 8.16, 11.785], [9.856, 10.33, 10.606], [5.934, 0.321, 9.409], [9.848, 2.943, 7.818], [9.446, 10.3, 8.056], [2.668, 9.139, 10.175], [4.066, 5.213, 5.64], [1.336, 3.032, 10.936], [5.896, 3.523, 7.672], [5.955, 1.586, 5.746], [10.474, 4.151, 5.529], [6.244, 3.152, 6.126], [1.408, 8.662, 7.879], [2.59, 8.597, 5.638], [10.284, 9.016, 5.917], [8.441, 7.936, 7.416], [5.67, 7.134, 12.487], [7.02, 10.047, 15.844], [6.064, 0.06, 6.36], [7.864, 3.404, 5.939], [1.165, 8.214, 6.346], [2.559, 4.74, 5.192], [1.379, 4.453, 7.695], [7.386, 10.118, 9.512], [1.036, 4.555, 13.929], [1.242, 4.994, 6.143], [0.971, 6.608, 6.175], [2.513, 6.658, 9.231], [6.815, 2.388, 13.681], [8.846, 0.328, 9.477], [5.003, 10.037, 10.412], [7.087, 4.132, 9.911], [9.262, 3.897, 6.604], [3.867, 6.323, 8.432], [0.456, 7.918, 10.249], [5.434, 0.229, 7.86], [4.122, 8.143, 6.045], [8.721, 6.472, 9.714], [6.134, 4.733, 8.733], [9.126, 5.378, 7.246], [7.634, 10.082, 6.203], [3.843, 5.244, 7.239], [8.821, 0.672, 15.721], [5.462, 7.627, 21.991], [5.46, 10.351, 21.798], [0.153, 2.246, 18.346], [8.961, 7.627, 21.99], [7.213, 5.141, 23.753], [0.077, 7.246, 18.331], [6.362, 0.873, 13.332], [8.964, 10.35, 21.798], [0.21, 2.7, 23.803], [8.961, 3.848, 23.38], [8.926, 4.777, 19.681], [8.616, 4.161, 16.443], [3.71, 5.142, 23.753], [8.959, 2.376, 21.99], [3.66, 7.586, 18.464], [3.71, 7.95, 23.805], [7.211, 2.699, 23.808], [9.176, 9.931, 19.479], [0.346, 3.671, 19.828], [3.754, 6.367, 20.194], [8.962, 9.097, 23.381], [0.212, 7.949, 23.804], [0.212, 10.392, 23.755], [0.023, 6.166, 20.112], [2.068, 4.772, 19.615], [0.25, 0.954, 20.03], [9.235, 5.676, 17.839], [6.616, 3.722, 19.461], [7.507, 8.994, 20.029], [2.129, 1.577, 14.945], [0.21, 5.142, 23.753], [1.962, 3.847, 23.379], [5.233, 2.241, 19.302], [4.743, 5.816, 17.828], [5.493, 8.415, 17.957], [7.211, 10.39, 23.755], [7.312, 6.14, 20.132], [7.763, 2.394, 15.029], [8.963, 5.101, 21.795], [3.672, 1.118, 20.171], [1.962, 10.35, 21.798], [5.462, 5.101, 21.797], [5.462, 2.376, 21.992], [6.85, 1.086, 20.194], [5.462, 3.848, 23.38], [7.211, 6.512, 22.279], [9.401, 9.08, 15.351], [4.205, 10.187, 15.613], [3.341, 4.406, 15.255], [1.962, 2.376, 21.99], [3.746, 8.958, 19.964], [3.711, 2.7, 23.806], [3.711, 1.261, 22.281], [5.521, 5.312, 19.717], [7.212, 7.949, 23.807], [1.96, 5.101, 21.796], [1.962, 9.097, 23.38], [8.831, 3.238, 18.299], [2.675, 9.165, 17.688], [0.21, 6.511, 22.279], [5.462, 9.098, 23.381], [0.21, 1.261, 22.28], [1.961, 7.628, 21.988], [3.711, 10.391, 23.756], [0.677, 7.482, 16.452], [9.791, 0.857, 14.079], [2.149, 10.274, 19.545], [1.59, 3.706, 17.583], [7.21, 1.262, 22.281], [3.711, 6.512, 22.279], [5.764, 9.734, 19.878], [9.309, 5.253, 14.96], [3.877, 3.835, 19.713], [0.492, 8.926, 19.525], [1.443, 9.554, 14.992], [4.041, 4.306, 13.375], [2.573, 4.111, 11.278], [7.374, 2.88, 12.209], [3.68, 3.243, 11.788], [1.993, 6.362, 18.378], [4.962, 4.314, 16.503], [5.158, 9.996, 13.879], [9.3, 0.618, 17.753], [6.073, 8.308, 13.551], [5.524, 9.925, 16.886], [5.435, 0.461, 18.307], [2.401, 10.496, 16.333], [1.466, 3.42, 15.588], [0.861, 9.398, 12.428], [0.324, 7.197, 13.939], [10.151, 2.623, 16.182], [7.829, 7.889, 16.323], [1.093, 0.55, 13.45], [8.974, 8.46, 18.018]]}, "structure_after_r2SCAN": {"cell_angstrom": [10.5, 10.5, 29.0], "elements": "O Si Si O O O Si O O O O Si O Si Si O Si Si O O O Si Si O O O O O O O O O Si O O O Si Si O O O Si O O O O Si O Si O Si O O O O Si O O Si Si O O Si Si O O Si O Si O O O Hf O O Hf O O Hf O O O Hf Hf Hf O O Hf O O Hf O O Hf O O O Hf O O O O O O Hf Hf O O O O O O O O O O O Hf Hf O O O O O O Hf Hf O O Hf O O Hf Hf Hf O O O O Hf O Hf Hf Hf O O O O Sn O O O O Sn Sn O O Ga O Ga Sn O O O Sn Sn O", "tags": "11011110011110101111101110110111100101000000001100000110011111001001000012212211222112212211122211111112211121121222122111212212221122222111122111111111111111111111111", "positions_angstrom": [[1.557, 2.375, 9.371], [1.722, 8.06, 9.328], [0.545, 3.571, 8.792], [5.387, 3.118, 13.984], [0.218, 4.049, 10.335], [1.491, 0.598, 17.575], [7.303, 2.641, 10.511], [4.433, 6.752, 5.206], [5.133, 9.379, 5.702], [8.591, 1.846, 9.898], [4.849, 5.474, 9.435], [10.06, 5.45, 13.594], [4.56, 2.221, 16.978], [8.955, 9.348, 6.842], [3.812, 9.186, 11.113], [5.259, 4.156, 5.262], [8.417, 6.546, 11.27], [10.204, 8.804, 11.239], [6.592, 4.51, 16.08], [6.016, 1.793, 10.015], [4.422, 7.686, 11.266], [8.358, 6.497, 8.096], [0.097, 8.052, 14.908], [4.699, 5.823, 13.059], [1.158, 1.866, 12.047], [4.256, 7.725, 7.643], [6.819, 6.446, 11.559], [9.24, 5.471, 12.175], [6.817, 6.023, 8.019], [3.546, 9.884, 12.566], [8.872, 8.039, 11.734], [9.791, 10.229, 10.612], [5.906, 0.297, 9.407], [9.848, 2.943, 7.818], [9.446, 10.3, 8.056], [2.553, 9.169, 10.137], [4.066, 5.213, 5.64], [1.334, 2.921, 10.9], [5.896, 3.523, 7.672], [5.955, 1.586, 5.746], [10.474, 4.151, 5.529], [6.244, 3.152, 6.126], [1.408, 8.662, 7.879], [2.59, 8.597, 5.638], [10.284, 9.016, 5.917], [8.441, 7.936, 7.416], [5.489, 7.004, 12.282], [6.645, 9.89, 15.41], [6.064, 0.06, 6.36], [7.864, 3.404, 5.939], [1.165, 8.214, 6.346], [2.559, 4.74, 5.192], [1.379, 4.453, 7.695], [7.356, 10.082, 9.518], [0.715, 4.283, 13.75], [1.242, 4.994, 6.143], [0.971, 6.608, 6.175], [2.505, 6.644, 9.22], [6.685, 2.234, 13.485], [8.818, 0.278, 9.478], [4.926, 10.032, 10.367], [7.119, 4.114, 9.869], [9.262, 3.897, 6.604], [3.867, 6.323, 8.432], [0.367, 7.815, 10.139], [5.434, 0.229, 7.86], [4.122, 8.143, 6.045], [8.716, 6.422, 9.674], [6.134, 4.733, 8.733], [9.126, 5.378, 7.246], [7.634, 10.082, 6.203], [3.843, 5.244, 7.239], [8.577, 0.299, 15.409], [5.147, 7.21, 21.662], [5.146, 9.933, 21.469], [-0.102, 1.895, 18.057], [8.646, 7.209, 21.661], [6.898, 4.723, 23.424], [-0.211, 6.922, 18.082], [6.201, 0.778, 13.0], [8.649, 9.932, 21.469], [-0.104, 2.282, 23.474], [8.647, 3.43, 23.05], [8.64, 4.426, 19.372], [8.397, 3.823, 16.155], [3.396, 4.724, 23.424], [8.645, 1.959, 21.661], [3.355, 7.174, 18.146], [3.396, 7.532, 23.476], [6.896, 2.282, 23.479], [8.828, 9.599, 19.18], [0.075, 3.31, 19.52], [3.45, 5.93, 19.855], [8.648, 8.679, 23.052], [-0.103, 7.531, 23.475], [-0.102, 9.974, 23.426], [-0.3, 5.801, 19.811], [1.815, 4.38, 19.277], [-0.093, 0.592, 19.721], [8.936, 5.377, 17.543], [6.302, 3.289, 19.097], [7.2, 8.578, 19.712], [1.995, 1.314, 14.771], [-0.104, 4.724, 23.424], [1.647, 3.429, 23.05], [4.929, 1.818, 18.934], [4.387, 5.371, 17.492], [5.227, 7.948, 17.656], [6.896, 9.972, 23.426], [6.996, 5.721, 19.799], [7.59, 2.152, 14.844], [8.648, 4.683, 21.466], [3.38, 0.689, 19.847], [1.648, 9.932, 21.469], [5.147, 4.684, 21.468], [5.147, 1.958, 21.663], [6.566, 0.647, 19.841], [5.147, 3.43, 23.051], [6.896, 6.094, 21.95], [9.103, 8.744, 15.038], [3.959, 9.799, 15.389], [3.134, 4.092, 14.893], [1.647, 1.958, 21.661], [3.435, 8.516, 19.673], [3.397, 2.282, 23.476], [3.396, 0.843, 21.952], [5.218, 4.871, 19.384], [6.897, 7.531, 23.478], [1.646, 4.683, 21.467], [1.647, 8.679, 23.051], [8.576, 2.907, 17.982], [2.377, 8.782, 17.427], [-0.104, 6.094, 21.949], [5.148, 8.68, 23.052], [-0.105, 0.843, 21.951], [1.646, 7.21, 21.659], [3.397, 9.973, 23.427], [0.365, 7.185, 16.204], [9.621, 0.598, 13.814], [1.859, 9.867, 19.269], [1.403, 3.368, 17.326], [6.896, 0.844, 21.952], [3.396, 6.094, 21.95], [5.449, 9.299, 19.576], [9.026, 5.159, 14.8], [3.59, 3.395, 19.383], [0.143, 8.587, 19.251], [1.156, 9.323, 14.849], [3.925, 4.086, 13.044], [2.593, 3.991, 11.318], [7.356, 2.85, 12.133], [3.789, 3.008, 11.397], [1.669, 6.008, 18.077], [4.765, 3.921, 16.152], [5.155, 9.861, 13.785], [9.019, 0.293, 17.404], [5.9, 8.102, 13.4], [5.298, 9.449, 16.611], [5.088, 0.009, 17.997], [2.229, 10.179, 16.131], [1.282, 3.139, 15.336], [0.825, 9.167, 12.313], [0.191, 6.955, 13.704], [9.984, 2.349, 15.901], [7.652, 7.342, 16.061], [0.977, 0.329, 13.301], [8.666, 8.13, 17.692]]}, "run_times": ["melt and quench of 2 cells with the learned potential PET-MAD, 64 runs (167 atoms): 2,105 to 6,058 s each on 4 vCPUs (AMD EPYC, Intel Xeon).", "r²SCAN relaxation, 128 runs (167 atoms): 113 to 1,350 s each on 16 vCPUs (AMD EPYC, Intel Xeon).", "HSE06 single point, 4 runs (167 atoms): 551 to 1,048 s each on 16 vCPUs (Intel Xeon)."]}